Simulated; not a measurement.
{"formula": "Tl2PbHfTe4", "space_group": "C2/c", "property": "Bader charges", "method": {"name": "r²SCAN+rVV10, with Bader's analysis of the density", "program": "our DFT code", "known_error": "In our tests on over 100 crystals, our DFT code's and VASP's mean charges of an element differed by 0.01 e in the median, and by about 0.3 e at most, in perchlorates, where our DFT code's match a calculation with all the electrons."}, "notes": ["Sites are numbered by element in the order of the structure's list, and are given only where an element's atoms differ by 0.05 e or more.", "A Bader charge is not an oxidation state: in a salt it's usually smaller, and in an alloy it also counts how the atoms share the space.", "Our own script averages the atoms' charges, and gives any maximum of the density on a bond between two like atoms of a non-metal or metalloid to those atoms.", "The values leave out spin–orbit coupling.", "The remaining notes are on the crystal's structure and ground state.", "The ground state's two gaps alone don't show whether spin–orbit coupling has inverted the bands.", "Without spin–orbit coupling, the gap in r²SCAN+rVV10 of a compound of Pb, Bi or Po can be far wider than the real one, as it is in PbTe and Bi₂Te₃.", "With spin–orbit coupling a gap in r²SCAN+rVV10 is usually too narrow, unless the bands are inverted, so it needn't be nearer the real one than the gap without."], "values": {"mean_charges_e": {"Tl": 0.47, "Pb": 0.77, "Hf": 1.85, "Te": -0.89}, "charges_of_unlike_sites_e": {"Te1": -0.93, "Te2": -0.85}, "mean_basin_volumes_Å3": {"Tl": 31.7, "Pb": 27.1, "Hf": 15.5, "Te": 39.9}}, "structure": {"cell": {"a": 16.699, "b": 8.987, "c": 7.492, "beta": 108.98}, "sites": [["Tl", "8f", 0.2474, 0.127, 0.2287], ["Pb", "4e", 0, 0.8773, 0.25], ["Hf", "4e", 0, 0.3743, 0.25], ["Te", "8f", 0.1028, 0.3959, 0.0034], ["Te", "8f", 0.1114, 0.1504, 0.4719]], "relaxed_in": "r²SCAN+rVV10", "starting_structure": "a guess, made by putting other elements into another crystal's structure, and relaxing or resizing it with learned potentials"}, "ground_state": {"method": "r²SCAN+rVV10", "program": "our DFT code", "energy_above_hull_meV_per_atom": 0, "magnetic_order": "none"}, "run_times": {"this_property": ["Our DFT code, r²SCAN+rVV10 single point with Bader charges (16 atoms, 75 k-points): 14 s on 16 vCPUs (AMD EPYC)."]}}